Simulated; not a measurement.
{"formula": "Ag2Cd(CO3)2", "space_group": "R-3", "property": "Bader charges", "method": {"name": "r²SCAN, with Bader's analysis of the density", "program": "our DFT code", "known_error": "In our tests on over 100 crystals, our DFT code's and VASP's mean charges of an element differed by 0.01 e in the median, and by about 0.3 e at most, in perchlorates, where our DFT code's match a calculation with all the electrons."}, "notes": ["A Bader charge is not an oxidation state: in a salt it's usually smaller, and in an alloy it also counts how the atoms share the space.", "Our own script averages the atoms' charges, and gives any maximum of the density on a bond between two like atoms of a non-metal or metalloid to those atoms.", "The remaining notes are on the crystal's structure and ground state.", "r²SCAN puts Cu's and Ag's filled d levels too high, so such a compound's gap is typically 0.8 to 1.5 eV too narrow, and can close."], "structure": {"cell": {"a": 5.118, "c": 17.709}, "sites": [["Ag", "6c", 0, 0, 0.1933], ["Cd", "3a", 0, 0, 0], ["C", "6c", 0, 0, 0.4108], ["O", "18f", 0.0441, 0.2707, 0.5882]], "relaxed_in": "r²SCAN", "starting_structure": "a calculated one, made by putting other elements into a structure from the Materials Project or the Crystallography Open Database and relaxing it with the learned potential PET-OMat"}, "values": {"mean_charges_e": {"Ag": 0.71, "Cd": 1.45, "C": 2.35, "O": -1.26}, "mean_basin_volumes_Å3": {"Ag": 17.8, "Cd": 14.1, "C": 3.2, "O": 13.0}}, "ground_state": {"method": "r²SCAN", "program": "our DFT code", "energy_above_hull_meV_per_atom": 37, "magnetic_order": "none"}, "run_times": {"this_property": ["Our DFT code, r²SCAN single point with Bader charges (11 atoms, 320 k-points): 29 s on 4 vCPUs (Intel Xeon)."]}}